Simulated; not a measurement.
{"film": "amorphous InGaZnO₄ (cooled at 270 K/ps)", "defect": "one F in place of an O", "series": "F atoms in place of O in amorphous InGaZnO₄ (cooled at 270 K/ps), from site to site", "method": "Plane-wave PAW DFT in our DFT code, at the one k-point (¼, ¼, ¼) and at the film's own fixed lattice. r²SCAN found the structures, with the middle of a smooth cutoff at 330 eV in the searches and then at 540 eV. HSE06, DD-PBE0 and HISS are single points at those structures, at 510 eV. DD-PBE0 has 1/ε∞ = 0.279 of exact exchange, by the film's calculated ε∞, and HISS is a double range-separated hybrid. An even number of electrons was relaxed without spin, and then tested for a lower magnetic state in r²SCAN, but not in the hybrids. \"HSE06, relaxed\" is no single point, but has each structure converged again in HSE06. At each charge DFT relaxed starting structures about the site. Where a first round of those gave a form of the wanted sort, with an even number of electrons, a learned potential proposed more. The lowest form of that sort was taken, which needn't be the lowest in the cell. Where hops were searched, it then settled, step by step, into any lower minimum that it reaches with its charge kept, either over less than 0.2 eV or, if that minimum is no hop away, by a way no higher than its lowest hop. The film wasn't annealed about it. At +1 it's the ion F⁻ at the chosen O's site, or within 2.5 Å of it. At −1, r²SCAN searched for a form that traps two further electrons on metals, of which one lies within 4.2 Å of that site or of the ion. Where there is none, or the level (+1/−1) lies over the conduction edge, it's a shallow donor as far as this search shows, and any such trap is at most metastable. Its starts had the ion at or beside its site, so that form and level are for an ion that has had no time to diffuse away. Parting into a neutral vacancy and a distant ion is often lower, and is estimated apart, where both were calculated. That adds the vacancy's formation energy to that of the added ion that is its cell's lowest in r²SCAN, with no interaction or barrier. Charge 0 wasn't searched, since all three traps of one electron that we tested gave it to the band in a larger cell. A formation energy has the Fermi level at the same method's conduction edge, counts F from ½F₂ and O from ½O₂ at rest, and has Kumagai and Oba's correction for a charge's images. A level (q/q′) is the Fermi level at which those charges' lowest forms tie. Unless they say otherwise, levels are counted from the same method's conduction edge in the perfect cell, with its atoms at rest, so a positive one is in the band. The valence edge is that cell's highest filled level, and a level under it means that the holes would rather be in the band. Two charges' forms may lie at different places, and what is calculated from both then includes the energy of that move. The edges are from a 2×2×2 mesh through Γ. Electrons that spread over more than a quarter of the atoms are the band's, and give no value. Atoms' charges and spins, lengths and harmonic wavenumbers are r²SCAN's, the last with all but the defect's own atoms held. A free energy adds the ideal gases, those atoms' modes and an O₂'s spin states, less the chosen O's three modes for each O of the film that those atoms include or replace, and no other change in the film's vibrations or edges. To see whether the glass itself had relaxed, each of r²SCAN's forms was undone and relaxed, which can miss a gain. A form one hop away wasn't, and may include one. It's the end of a hop that was recorded, and others may end lower. In, Ga and Zn count as bonded to O, F or N within 2.65, 2.35 and 2.5 Å, and to Cl within 0.35 more. Two anions are bonded within 2.1 Å, or 2.3 with Cl. A metal's count of O leaves out an added O₂. Its bond to O is broken or made if it passes that length by 0.15 Å on both sides. Coordinates are in Å from the middle of the defect's anions, or from the O that has most of a lone hole, as are a form's distances to the chosen site and to other forms. The film's change leaves out any atom that is added or taken out, with its bonds.", "film's_making": "The film is modelled by 8 cubic, periodic and stoichiometric cells of 168 atoms, with no surface and no hydrogen of their own. A learned potential cooled each from a melt, at 270 K/ps from 1,900 to 700 K, at no pressure. r²SCAN relaxed the cells to zero pressure, though a cube keeps a shear stress of about 1 GPa, and aged them: it put a vacancy (neutral, and +2) or a proton at each O, or a hydride beside each metal atom, relaxed, undid that and relaxed again, and kept any form that was over 0.04 eV lower with no O–O or metal–metal bond. A wider search can still find lower ones. A sputtered or ALD film isn't made so, and its structure may differ.", "known_errors": "At 30 sites of ten such defects in three compositions, r²SCAN's search was repeated with up to twice the starts and other random shakes. Of their 55 forms, 51 kept their energy within 0.05 eV. The other four differed by 0.3 to 0.5 eV (20 to 35% of r²SCAN's mean gap), two each way, so a search can miss a lower form. The two that fell were among the five traps beside F or Cl, so the level (+1/−1) may well be too high, there by 0.15 eV. In cells four times as large, relaxed again in r²SCAN at the lower cutoff and with no new search, 55 formation energies moved by 0.13 eV, and 39 levels by 0.12 (root mean squares; both about 9% of that gap). Those of charged added O, of two holes and of two trapped electrons moved by up to 0.5. At the same structures, 16 r²SCAN levels differed in VASP by 0.04 eV, and 47 formation energies by 0.08 (root mean squares; 3 and 6% of that gap). From each method's conduction edge, 27 two-electron levels of added O, and of N, F or Cl in an O's place, lay on average 0.60 eV higher in r²SCAN than in the RPA with G₀W₀'s edge, and 0.42 higher in HSE06 (20 and 14% of G₀W₀'s gap). DD-PBE0's and HISS's differed from the RPA's by 2 and 4% of it (root mean squares).", "lab_check": "No energy or level of this defect in an amorphous film was compared with a measurement, so those and their trends with composition are unchecked. In crystals, the enthalpies of making ZnF₂ and GaF₃ from their metals' oxides and F₂, with O₂ given off, were compared with measured ones, at 298 K and with r²SCAN's harmonic modes. HSE06's were 2.5% off (0.05 eV for each F; a root mean square), within our bar of 0.2 eV, r²SCAN's and DD-PBE0's 3%, and HISS's 6%. In crystalline In₂O₃ and ZnO, r²SCAN's search found no form that traps further electrons. That agrees with measured films of In₂O₃ and (Mg,Zn)O, in which F is a shallow donor, though most of their F gives no carrier. HSE06's gap of amorphous InGaZnO₄ is 21% under measured ones, and DD-PBE0's and HISS's are 8 to 9% over.", "cell": {"atoms": "In24 Ga24 Zn24 O96", "side_Å": 12.9, "film's_density_g/cm³": 5.75}, "site": "cell 7, site 145 (In2GaZn), an O that was chosen at random, apart from its cell's others", "that_O_in_the_perfect_film": {"its_metals_(and_how_many_O_each_has)": "Ga at 1.88 Å (4 O), In at 2.08 Å (5 O), Zn at 2.28 Å (5 O), In at 2.36 Å (6 O)", "Bader_charge_e": -1.3, "electron's_potential_energy_over_the_mean_at_O_eV": -0.34, "atoms_within_3.5_Å_of_it_xyz": "O 0.00 0.00 0.00; Ga 0.10 -1.66 -0.87; In 1.08 0.43 1.73; Zn 0.99 1.03 -1.78; In -1.74 1.58 0.14; O 0.41 -0.73 -2.44; O -0.02 2.31 1.37; O -0.31 2.55 -1.28; O 1.39 -2.71 -0.12; O -1.54 -2.45 -1.16; O -3.16 0.23 -0.63; O -0.31 0.32 3.24; O 2.63 -1.04 1.88"}, "cell's_gap_eV": {"r²SCAN": 1.48, "HSE06": 2.6, "DD-PBE0": 3.58, "HISS": 3.5, "HSE06, relaxed": 2.66}, "calculated_static_permittivity_in_the_correction": 12.3, "charges": [{"charge": "+1", "starting_structures": "35", "it_is": "a fluoride ion", "its_anions": [{"atom": "F", "its_metals_(and_how_many_O_each_has)": "Zn at 2.00 Å (4 O), In at 2.03 Å (4 O)", "Bader_charge_e": -0.78}], "from_the_chosen_site_Å": 0.73, "film's_change": {"furthest_move": "Ga by 1.43 Å", "move_over_0.5_Å": "1 Ga, 1 Zn, 2 O and 1 In", "bonds_broken": "2 In–O and 1 Zn–O", "bonds_made": "2 In–O, 2 Ga–O and 2 Zn–O"}, "atoms_within_3.5_Å_xyz": "F 0.00 0.00 0.00; Zn 0.30 0.89 -1.76; In 0.37 0.45 1.95; O -0.36 -0.88 -2.38; O -0.79 2.17 1.46; O 2.61 -0.69 -1.00; O 0.70 -2.79 -0.03; O -1.04 2.42 -1.17; Ga 2.21 -1.85 0.36; O 1.86 -1.03 2.00; Ga -0.19 -2.66 -1.63; In -2.71 1.94 0.09; O 2.21 1.95 -1.62; O -2.11 -2.48 -1.15; Ga -0.31 3.46 0.27", "its_own_atoms'_wavenumbers_cm⁻¹": [507, 245, 135], "formation_energy_eV": {"r²SCAN": -1.01, "HSE06": -0.82, "DD-PBE0": -0.44, "HISS": -0.5, "HSE06, relaxed": -0.8}, "of_which_the_images'_correction_in_r²SCAN_eV": 0.07, "to_add_for_a_free_energy_eV": {"against": "1 bar of F₂ and 0.2 bar of O₂", "100 °C": -0.06}}, {"charge": "−1", "starting_structures": "44, of which 25 shared their charge with a band, or had no bond to hold it", "it_is": "a fluoride ion, with two electrons trapped near it", "its_anions": [{"atom": "F", "its_metals_(and_how_many_O_each_has)": "In at 2.12 Å (5 O), In at 2.29 Å (4 O)", "Bader_charge_e": -0.79}], "trapped_electrons": {"of_the_highest_filled_level": "In with 4 O has 23% (and gains 0.65 e), Zn with 3 O has 20% (and gains 0.39 e)", "closest_of_those_metals": "In–Zn at 2.59 Å, against 3.55 in the perfect film"}, "from_the_chosen_site_Å": 1.22, "film's_change": {"furthest_move": "Ga by 1.40 Å", "move_over_0.5_Å": "2 Ga, 2 Zn, 1 O and 1 In", "bonds_broken": "1 In–O, 1 Ga–O and 2 Zn–O", "bonds_made": "1 In–O, 3 Ga–O and 1 Zn–O"}, "atoms_within_3.5_Å_xyz": "F 0.00 0.00 0.00; In -0.85 1.92 0.31; In -1.34 -0.78 -1.69; O -2.39 0.66 -0.53; O 1.76 -0.49 -2.00; Zn 2.43 0.92 -0.79; O -0.12 -2.49 -1.35; In 2.25 0.67 1.78; O 0.90 2.66 -1.01; O 0.88 2.50 1.60; Ga 1.79 -2.31 -1.48", "its_own_atoms'_wavenumbers_cm⁻¹": [382, 253, 151], "trapped_electrons'_Kohn–Sham_level_from_the_conduction_edge_eV": {"r²SCAN": -0.21, "HSE06": -0.76, "DD-PBE0": -1.62, "HISS": -1.23, "HSE06, relaxed": -0.91}, "formation_energy_eV": {"r²SCAN": 0.23, "HSE06": 0.14, "DD-PBE0": -0.23, "HISS": 0.13, "HSE06, relaxed": 0.09}, "of_which_the_images'_correction_in_r²SCAN_eV": 0.12, "to_add_for_a_free_energy_eV": {"against": "1 bar of F₂ and 0.2 bar of O₂"}}], "between_the_charges'_forms_in_r²SCAN_Å": {"+1 and −1": 1.9}, "levels_from_the_conduction_edge_eV": {"(+1/−1)": {"r²SCAN": 0.62, "HSE06": 0.48, "DD-PBE0": 0.11, "HISS": 0.31, "HSE06, relaxed": 0.45}}, "stablest_of_these_charges_at_the_conduction_edge,_before_any_hop": {"r²SCAN": "+1", "HSE06": "+1", "DD-PBE0": "+1", "HISS": "+1", "HSE06, relaxed": "+1"}, "those_methods_agree_on_it": true, "formation_energy_of_this_site's_bare_vacancy,_before_any_settling_elsewhere,_by_charge_eV": {"+2": {"r²SCAN": 3.34, "HSE06": 3.53, "DD-PBE0": 4.38, "HISS": 4.54, "HSE06, relaxed": 3.55}, "0": {"r²SCAN": 3.15, "HSE06": 2.99, "DD-PBE0": 3.06, "HISS": 3.51, "HSE06, relaxed": 2.97}}, "energy_of_filling_it_from_½F₂,_with_electrons_at_the_conduction_edge_eV": {"from charge 0 to +1": {"r²SCAN": -4.16, "HSE06": -3.82, "DD-PBE0": -3.5, "HISS": -4.01, "HSE06, relaxed": -3.78}, "from charge +2 to +1": {"r²SCAN": -4.35, "HSE06": -4.36, "DD-PBE0": -4.82, "HISS": -5.04, "HSE06, relaxed": -4.36}}, "if_it_parts_into_that_vacancy_and_a_distant_ion": {"added_ions_compared_in_this_cell": 2, "formation_energy_of_the_lowest_at_−1_eV": {"r²SCAN": -3.33, "HSE06": -3.29, "DD-PBE0": -3.75, "HISS": -3.93, "HSE06, relaxed": -3.32}, "its_sum_with_the_neutral_vacancy's_eV": {"r²SCAN": -0.17, "HSE06": -0.29, "DD-PBE0": -0.69, "HISS": -0.42, "HSE06, relaxed": -0.34}, "that_sum_over_the_searched_form_at_−1_eV": {"r²SCAN": -0.41, "HSE06": -0.43, "DD-PBE0": -0.46, "HISS": -0.55, "HSE06, relaxed": -0.44}, "level_(+1/−1)_with_that_sum,_from_the_conduction_edge_eV": {"r²SCAN": 0.42, "HSE06": 0.26, "DD-PBE0": -0.12, "HISS": 0.04, "HSE06, relaxed": 0.23}}, "notes": ["At charge +1, this is the form into which it settled while its hops were searched, 0.02 eV under the first search's lowest in r²SCAN. ", "At charge +1, the film doesn't go back once the defect is undone, but in r²SCAN stays 0.86 eV over where it began.", "At charge −1, in r²SCAN, the highest filled level lies over the conduction edge or within 0.3 eV of it, so in a larger cell the band may take its electrons.", "At charge −1, the film doesn't go back once the defect is undone, but in r²SCAN stays 0.71 eV over where it began.", "In r²SCAN, HSE06, DD-PBE0, HISS and relaxed HSE06 it's a shallow donor here, unless the ion can leave its site behind, and this form at −1 is at most metastable."], "note_on_the_runs": "A run of rough relaxations has up to four, with the time of all and the steps of the longest.", "run_times": ["rough r²SCAN relaxations of a search, in our DFT code, 45 runs (168 atoms): 91 to 3,332 s each on 4 vCPUs (AMD EPYC, Intel Xeon).", "relaxations with a learned potential, and not DFT (168 atoms): 8 s on one shared H100.", "r²SCAN relaxation and single point, in our DFT code, 6 runs (168 atoms): 168 to 434 s each on 8 vCPUs (AMD EPYC, Intel Xeon).", "single points in HSE06, DD-PBE0, HISS, with the search for lower states, in our DFT code, 3 runs (168 atoms): 41 to 54 s each on one H100.", "HSE06 relaxation and single point, in our DFT code, 3 runs (168 atoms): 23 to 24 s each on one H100.", "r²SCAN force constants by finite differences, in our DFT code, 4 runs (168 atoms): 214 to 560 s each on 8 vCPUs (AMD EPYC, Intel Xeon).", "the molecule F₂ in each method, with its modes, in our DFT code (2 atoms): 166 s on 8 vCPUs (AMD EPYC).", "the molecule O₂ in each method, in our DFT code (2 atoms): 69 s on one H200.", "rough r²SCAN relaxations of a search, in our DFT code (168 atoms): 44 s on 8 vCPUs (AMD EPYC).", "r²SCAN relaxation and single point, in our DFT code (168 atoms): 13 s on one H200.", "single points in HSE06, DD-PBE0, HISS, with the search for lower states, in our DFT code (168 atoms): 37 s on one H200.", "HSE06 relaxation and single point, in our DFT code (168 atoms): 21 s on one H200.", "single points in r²SCAN, HSE06, DD-PBE0, HISS, with the search for lower states, in our DFT code (168 atoms): 123 s on one H200.", "single points in HSE06, with the search for lower states, in our DFT code (168 atoms): 37 s on one H200."]}